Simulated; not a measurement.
{"formula": "V2NiGe", "space_group": "P4/mmm", "property": "magnetic ground state among collinear orders", "method": {"name": "r²SCAN", "program": "dft", "known_error": "On metals of V to Ni other than oxides and halides in our tests, it told rightly whether a magnet has a net moment or is an antiferromagnet in 82 of 96, made strong magnets' net moments 14% too large on average, and gave moments to 13 of 22 that have no magnetic order. Its competing phases and elements may have used any of our builds. Put on one zero, their energies agreed within 0.13 meV per atom in nine of ten, but about one magnetic run in fifty ended in another state."}, "notes": ["The moments are spins alone, and a site's is that within a sphere whose radius is about 0.4 of its atom's shortest bond.", "Plain r²SCAN's moments in the antiferromagnetic metals that we tested were about right where the measured ones are large, but 1 to 2 μB too high where those are about 2 μB or less. Plain r²SCAN also gives moments, small or large, to many metals that have no magnetic order."], "caution": "Some of these results are doubtful; see the notes after them.", "structure": {"cell": {"a": 3.573, "c": 4.003}, "sites": [["V", "2e", 0, 0.5, 0.5], ["Ni", "1a", 0, 0, 0], ["Ge", "1c", 0.5, 0.5, 0]], "relaxed_in": "r²SCAN", "starting_structure": "a calculated one from the Alexandria database"}, "values": {"magnetic_order": "antiferromagnetic", "kind_of_order_is_decided_in_this_method": true, "net_moment_μB_per_formula_unit": 0.0, "site_moments_μB": {"V": [1.13, -1.13]}, "list_of_orders": [{"order": "spins opposed in all of the V–V pairs at 2.52 Å and half at 3.96 Å", "energy_meV_per_magnetic_atom": -47}, {"order": "the ground state's order (spins opposed in all of the V–V pairs at 2.52 Å and all at 3.96 Å)", "energy_meV_per_magnetic_atom": -47}, {"order": "spins opposed in all of the V–V pairs at 2.52 Å and none at 3.96 Å", "energy_meV_per_magnetic_atom": -45}, {"order": "no moments", "energy_meV_per_magnetic_atom": 0}]}, "ground_state": {"method": "r²SCAN", "program": "dft", "energy_above_hull_meV_per_atom": 16}, "notes_on_the_results": {"notes": ["By their coarse meshes of k-points, the list's energies can be several meV off.", "Spins are opposed in all of the V–V pairs at 2.53 Å and in none at 3.57 Å.", "This is the lowest state found from nine collinear starts. The list's distances and energies, per V, are from rougher runs with fewer k-points, on the structure relaxed from parallel spins. With the two compared states relaxed and with the full k-points, this state lies 58 meV per V below the state without moments. The order that is lowest in the list ends 2.1 meV per V above this one."]}}